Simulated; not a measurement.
{"formula": "SrScSi4N7", "space_group": "P6_3mc", "property": "lattice thermal conductivity", "of": {"temperature_K": 300}, "method": {"name": "the phonons' Boltzmann equation with three-phonon, four-phonon and isotope scattering, and wave-like tunnelling between branches, on forces from r²SCAN", "program": "The DFT code, phono3py 4.13 and FourPhonon 1.3, with our own scripts for the force constants", "known_error": "In our test of r²SCAN near 300 K on 44 crystals that are bonded in three dimensions, it lay typically 13% above single crystals' measured values and 50% above polycrystals', and one in ten was off by a factor of 2."}, "notes": ["The crystal is taken as perfectly ordered, and any mixing of its elements on one kind of site, as in a solid solution, would usually lower the conductivity, and greatly if their masses differ widely.", "The conductivity is a mean over directions, for the perfect lattice as it is at 0 K, whether or not that survives to this temperature.", "The force constants were fitted to the forces in 54 randomly displaced supercells, with Born charges found by perturbation theory with r²SCAN.", "The strongest bonds set the cubic forces' share, which says little of a loosely held atom.", "The carriers' medians are weighted by the heat that each mode carries, and that of the free path needn't be the product of the other two. These medians follow whichever modes still carry the heat, so more scattering can raise them.", "Branches are counted from the lowest at each wavevector.", "The phonons' mesh has 245 wavevectors, and a listed mode's share of the heat is that of all its equivalent wavevectors together. The modes nearest Γ also stand for the longer waves that the mesh misses, so their shares, and those of the lowest frequencies, depend on the mesh.", "Tunnelling between branches is in the conductivity, and is left out of the shares of the heat and of the medians.", "The grains' walls are taken to scatter every phonon.", "An element's sites are numbered in the order in which the structure lists them.", "Wavevectors q are in the reciprocal axes of the conventional cell.", "The remaining notes are on the crystal's structure and ground state.", "The gap in r²SCAN is typically 20 to 30% too narrow, by our tests."], "values": {"conductivity_W_per_m_K": 12, "conductivity_by_axis_W_per_m_K": {"a": 11, "b": 11, "c": 13}, "isotopically_pure_conductivity_W_per_m_K": 12, "conductivity_in_100_nm_grains_W_per_m_K": 7.0, "frequency_below_which_heat_is_carried_in_100_nm_grains_cm-1": {"50%": 174, "90%": 416}, "percent_of_heat_by_the_lowest_three_branches_in_100_nm_grains": 34, "lattice_thermal_diffusivity_mm2_per_s": 5.2, "isochoric_heat_capacity_MJ_per_m3_K": 2.28, "heat_carriers": {"median_free_path_nm": 51, "median_speed_km_per_s": 4.6, "median_lifetime_ps": 11, "percent_of_heat_capacity_that_carries_half_the_heat": 0.59}, "frequency_below_which_heat_is_carried_cm-1": {"50%": 88, "90%": 324}, "percent_of_heat_by_frequency_cm-1": {"0 to 50": 7, "50 to 100": 46, "100 to 150": 7, "150 to 200": 19, "200 to 250": 6, "250 to 300": 3, "300 to 350": 4, "350 to 400": 2, "400 to 450": 1, "450 to 500": 1, "over 500": 4}, "percent_of_heat_by_branch": {"1": 18, "2": 23, "3": 17, "4": 0, "5": 1, "6": 0, "7 to 78": 41}, "modes_that_carry_the_most_heat": [{"branch": 2, "at": "q = (1/7, 0, 0)", "equivalent_wavevectors": 6, "frequency_cm-1": 50, "speed_km_per_s": 5.2, "lifetime_ps": 50, "percent_of_heat": 8.0}, {"branch": 3, "at": "q = (1/7, 0, 0)", "equivalent_wavevectors": 6, "frequency_cm-1": 86, "speed_km_per_s": 7.9, "lifetime_ps": 21, "percent_of_heat": 7.8}, {"branch": 2, "at": "q = (1/7, 0, 1/5)", "equivalent_wavevectors": 12, "frequency_cm-1": 66, "speed_km_per_s": 5.0, "lifetime_ps": 30, "percent_of_heat": 7.2}, {"branch": 1, "at": "q = (1/7, 0, 1/5)", "equivalent_wavevectors": 12, "frequency_cm-1": 62, "speed_km_per_s": 4.7, "lifetime_ps": 27, "percent_of_heat": 5.7}, {"branch": 3, "at": "q = (0, 0, 1/5)", "equivalent_wavevectors": 2, "frequency_cm-1": 68, "speed_km_per_s": 9.2, "lifetime_ps": 41, "percent_of_heat": 5.2}, {"branch": 1, "at": "q = (0, 0, 1/5)", "equivalent_wavevectors": 2, "frequency_cm-1": 38, "speed_km_per_s": 5.3, "lifetime_ps": 88, "percent_of_heat": 3.7}, {"branch": 2, "at": "q = (0, 0, 1/5)", "equivalent_wavevectors": 2, "frequency_cm-1": 38, "speed_km_per_s": 5.3, "lifetime_ps": 88, "percent_of_heat": 3.7}, {"branch": 1, "at": "q = (1/7, 0, 0)", "equivalent_wavevectors": 6, "frequency_cm-1": 50, "speed_km_per_s": 4.8, "lifetime_ps": 26, "percent_of_heat": 3.7}], "heat_capacity_weighted_anharmonic_linewidth_percent_of_frequency": 0.74, "cubic_forces_at_classical_thermal_displacements_percent_of_harmonic": 12, "four_phonon_percent_of_heat_carrying_phonons_scattering": 9, "tunnelling_percent_of_conductivity": 3}, "structure": {"cell": {"a": 5.898, "c": 9.603}, "sites": [["Sr", "2b", "1/3", "2/3", 0], ["Sc", "2b", "1/3", "2/3", 0.3727], ["Si", "2a", 0, 0, 0.4463], ["Si", "6c", 0.1737, 0.8263, 0.6826], ["N", "2a", 0, 0, 0.2546], ["N", "6c", 0.1572, 0.8428, 0.5051], ["N", "6c", 0.4921, 0.5079, 0.7393]], "relaxed_in": "r²SCAN", "starting_structure": "a calculated one from the Materials Cloud three-dimensional crystals database, as copied in the data set Massive Atomic Diversity"}, "ground_state": {"method": "r²SCAN", "program": "dft", "energy_above_hull_meV_per_atom": 0, "magnetic_order": "none"}, "notes_on_the_results": {"notes": ["The conductivity would be 12% higher without four-phonon scattering, and unchanged in the relaxation-time approximation.", "Our own correction for the longest sound waves, which phono3py's mesh samples poorly, gives 17% of the conductivity.", "Tunnelling isn't calculated again for the mean values without four-phonon scattering, with one isotope of each element and in grains, but is held at 0.39 W/(m K).", "By the fitted force constants, the lowest optical mode at Γ is 102 cm⁻¹, moving the atoms mostly perpendicular to c, with 81% of its kinetic energy on N (70% on N2 and 10% on N3) and 19% on Si (19% on Si2); and the lowest mode of the waves that double the cell, at A, is 85 cm⁻¹, moving the atoms mostly perpendicular to c, with 57% of its kinetic energy on Sr, 19% on Si (15% on Si2) and 15% on N.", "A separate calculation of its harmonic spectrum, by frozen waves, found no imaginary mode at its own wavevectors."]}, "run_times": {"this_property": ["Drawing of randomly displaced supercells: 3 s on 4 vCPUs (AMD EPYC).", "r²SCAN single point, 58 runs: from 11 s (130 atoms, 3 k-points) to 39 s (130 atoms, 6 k-points) on 16 vCPUs (AMD EPYC), summing to 18 min.", "r²SCAN DFPT permittivity and Born charges with their ground state (26 atoms, 48 k-points, further k-points of its own for the field's response): 22 s on 16 vCPUs (AMD EPYC).", "phono3py and FourPhonon, phonon Boltzmann transport with three-phonon scattering and randomly sampled four-phonon processes, after a fit of force constants to given forces (26 atoms, 245 three-phonon q-points): 5.5 min on 16 vCPUs (AMD EPYC).", "Together these used 6.3 vCPU-hours."]}}